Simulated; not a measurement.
{"step": "the O vacancy + H₂ → 2 H on its cations", "site": "a vacancy of O", "place": "1.1 Å into the amorphous Al₂O₃ from interface 1, the Ga face, (0001), of Al₀.₂₅Ga₀.₇₅N under Al₂O₃", "stack": "Al₂O₃ on Al₀.₂₅Ga₀.₇₅N(0001)", "series": ["the reactions of one O vacancy (at O164, a vacancy of O) in a stack of Al₂O₃ on Al₀.₂₅Ga₀.₇₅N(0001), by the reagent", "the step the O vacancy + H₂ → 2 H on its cations, at the O vacancy of amorphous Al₂O₃ in a stack of Al₂O₃ on Al₀.₂₅Ga₀.₇₅N(0001), by its depth at interface 1, the Ga face, (0001), of Al₀.₂₅Ga₀.₇₅N under Al₂O₃"], "model": "The clean cell has 285 atoms and is 11.5 × 11.5 Å in the plane. It repeats 13 Å of Al₀.₂₅Ga₀.₇₅N and 11 Å of amorphous Al₂O₃, with no vacuum. The cell is a periodic stack of 13 Å of Al₀.₂₅Ga₀.₇₅N(0001), at GaN's r²SCAN lattice in the plane, and 11 Å of amorphous Al₂O₃, of about 3.2 g/cm³. The alloy's Al atoms lie at random, while its band edges are those of an ordered crystal. The channel's two faces have 12 N–Al, 10 Ga–O, 4 Al–O, 3 N–H and 1 Ga–H bonds. The film has just enough oxygen to close every shell. The learned potentials NEP89 and PET-MAD melted the film and cooled it over about 110 ps, with restraints that kept the faces' chosen bonds, the layers and a small dipole, and hindered its crystallising. It was chosen from several such quenches for a clean gap and a weak field in the channel, in r²SCAN, as Al₂O₃ on GaN(0001), whose elements were then changed. r²SCAN made and undid 24 defects in it, to let it settle, and relaxed its atoms and its period. A real interface has many local structures, and this is only one model. The disorder of so small a cell leaves a built-in field of about 0.6 V/nm in the film, in HSE06, which shifts its levels with depth. The Al₂O₃ has partly ordered, following the crystal, with its O in five planes, so it is no true glass, though its band edges are taken as the glass's.", "method": "Plane-wave PAW DFT in our DFT code, with waves that fade out about a cutoff of 510 eV and end at 561, the one k-point (¼, ¼, ¼) and 0.01 eV of Gaussian smearing. A model of springs sketched routes for this step, with its possible partners and the sides from which they meet. PET-MAD and another learned potential followed those, and proposed 3 routes. The meta-GGA r²SCAN took a single point at each one's top, and relaxed the ends of the lowest 1, with all atoms free in a fixed lattice. It ran a climbing-image nudged elastic band of five inner images on 1 of them. The screened hybrid HSE06 then relaxed that route's ends and band again. The values in the double range-separated hybrid HISS are single points on HSE06's structures. The values in r²SCAN+rVV10 and the GGA RPBE are single points on r²SCAN's structures. The periodic images of each stage's fitted dipole are removed by this study's own model of layered dielectrics. Every functional's start, top and end were solved with a search for lower electronic states. This is one step at one site of one model, and another mechanism can be lower. The energies have no vibrations, tunnelling or temperature.", "known_errors": "Against 10 measured activation energies of H₂'s reaction with dangling bonds and of the H's loss, with zero-point terms, HSE06 was 0.35 eV off on average (16% of their size). That missed our marks, but beat predicting no change between like cases. The others' mean misses were: HISS 0.36 eV (17%), r²SCAN 0.39 eV (18%). At the Si and Ge of a channel, its barriers counted from H₂ in the gas were on average 0.33 eV too low (21%), and its energies to free an H atom 0.48 eV too high (18%). Some of the measured barriers count from H₂ dissolved in the oxide, which could move that first error by 0.1 eV (6%) either way. Those are all in Si, SiGe, SiC or SiO₂, and no other material's, passivant's or step's energy was checked. In 162 cases drawn at random, a wider search from another seed found a top over 0.1 eV lower in r²SCAN for 11, by up to 1.05 eV (65% of its barrier). In 124 cases, VASP's r²SCAN barrier on the same structures differed by 0.01 eV on average (0.9%). A site alone was relaxed once from the clean stack's structure, with no search for lower forms. ", "notes": ["In r²SCAN the start reacted as it relaxed, so it was relaxed again with Al211–H287, Al189–H286 and Ga149–H286 held apart, at about a learned potential's distance. It is no minimum, and energies that count from it depend on that distance.", "In r²SCAN the program warned that the band's barrier is doubtful.", "In r²SCAN no point of the path is higher than its start, which stands for the top."], "conventions": "The reaction energy is the end's less the start's. Each is this route's own local minimum, with the reactants or the products side by side, and their lowest form can lie well under it. Atoms keep their numbers in the clean stack, but for added ones and the site's own H, which follow those, and z runs across the layers. Each near atom is given in one periodic image, so a bond may cross the cell's edge. An IAO charge is an atom's charge in our DFT code's intrinsic atomic orbitals.", "bonds_in_HSE06": {"broken": ["H286–H287"], "formed": ["Ga149–H286", "Al189–H287", "Al211–H287"]}, "barrier_eV": {"HSE06": 0.2, "HISS": 0.17, "r²SCAN": 0.0, "r²SCAN+rVV10": 0.0, "RPBE": 0.0}, "reverse_barrier_eV": {"HSE06": 2.18, "HISS": 2.39, "r²SCAN": 2.17, "r²SCAN+rVV10": 2.13, "RPBE": 1.87}, "reaction_energy_eV": {"HSE06": -1.98, "HISS": -2.22, "r²SCAN": -2.17, "r²SCAN+rVV10": -2.13, "RPBE": -1.87}, "eV over the neutral site alone and H₂ in the gas": {"start": {"HSE06": 0.88, "HISS": 0.81, "r²SCAN": 1.07, "r²SCAN+rVV10": 0.96, "RPBE": 1.53}, "top": {"HSE06": 1.09, "HISS": 0.98, "r²SCAN": 1.07, "r²SCAN+rVV10": 0.96, "RPBE": 1.53}, "end": {"HSE06": -1.09, "HISS": -1.41, "r²SCAN": -1.1, "r²SCAN+rVV10": -1.17, "RPBE": -0.35}}, "agreement_of_the_functionals": {"spread_of_the_barrier": "0.20 eV, or 100% of HSE06's barrier", "all_give_the_reaction_energy_one_sign": true}, "paths": {"HSE06": {"distance_along_it_angstrom": [0.0, 0.82, 1.81, 2.56, 3.31, 3.99, 4.77], "uncorrected_energy_eV": [0.0, 0.11, 0.21, 0.19, -0.83, -1.81, -1.98], "lengths_angstrom": {"Ga149–H286": [3.58, 3.02, 2.53, 2.19, 1.68, 1.54, 1.53], "Al189–H286": [2.88, 2.59, 2.15, 2.03, 2.35, 2.6, 2.68], "Al189–H287": [3.05, 2.71, 2.17, 1.87, 1.69, 1.66, 1.67], "Al211–H287": [3.05, 2.66, 2.4, 2.25, 1.89, 1.67, 1.65], "H286–H287": [0.75, 0.75, 0.77, 0.84, 1.37, 1.84, 1.94]}}, "r²SCAN": {"distance_along_it_angstrom": [0.0, 0.36, 1.18, 1.72, 2.32, 3.0, 3.66], "uncorrected_energy_eV": [0.0, -0.04, -0.04, -0.18, -1.35, -2.07, -2.18], "lengths_angstrom": {"Ga149–H286": [2.46, 2.65, 2.31, 1.98, 1.62, 1.54, 1.53], "Al189–H286": [2.34, 2.29, 2.04, 2.13, 2.41, 2.61, 2.68], "Al189–H287": [2.52, 2.43, 1.98, 1.79, 1.67, 1.66, 1.67], "Al211–H287": [2.69, 2.54, 2.35, 2.12, 1.83, 1.65, 1.65], "H286–H287": [0.77, 0.76, 0.8, 0.98, 1.48, 1.87, 1.95]}}}, "hydrogen's_vibrations_in_r²SCAN": {"moving_atoms_with_all_others_held": ["H286", "H287"], "harmonic_modes_per_cm": {"start": [301, 518, 697, 846, 879, 3864], "top": [301, 518, 697, 846, 879, 3864], "end": [591, 646, 952, 1512, 1784, 2143], "H₂ in the gas": [4437]}, "zero_point_energy_to_add_eV": {"barrier": {"H": 0.0, "D": 0.0}, "top_over_H₂_in_the_gas": {"H": 0.17, "D": 0.12}, "reverse_barrier": {"H": -0.032, "D": -0.023}, "reaction_energy": {"H": 0.032, "D": 0.023}}}, "rates": {"about": "Estimates as (kT/h) exp(−barrier/kT), with any zero-point term above, and with no entropy or tunnelling. They are for atoms that already lie as at that end, so the supply of a reactant isn't in them. A barrier under 0.15 eV has none, nor has a path with no top between its ends, or an end that is held or that lies over a dip. The isotope ratio is from the harmonic partition functions of the modes above. An error of 0.1 eV is a factor of 18 at 125 °C, and of 6 at 400 °C.", "forward at 125 °C": {"log10_per_second": {"HSE06": 10.4, "HISS": 10.8}, "spread_in_decades": 0.4}, "forward at 400 °C": {"log10_per_second": {"HSE06": 11.6, "HISS": 11.9}, "spread_in_decades": 0.3}, "reverse at 125 °C": {"log10_per_second": {"HSE06": -14.3, "HISS": -16.9}, "spread_in_decades": 2.6}, "reverse at 400 °C": {"log10_per_second": {"HSE06": -2.9, "HISS": -4.5}, "spread_in_decades": 1.6}}, "electrons_in_HSE06": {"gap of Al₀.₂₅Ga₀.₇₅N, eV": 3.71, "start": {"iao_charges": {"H286": 0.05, "H287": 0.06, "Al211": 1.12, "Al189": 1.19, "Ga149": 0.42}, "localised orbitals over the valence edge of Al₀.₂₅Ga₀.₇₅N": [{"eV": 1.62, "spin": "both", "filling": 1.0, "largest_shares": {"Ga149": 0.35, "Al211": 0.12, "N131": 0.07, "N134": 0.06}}, {"eV": 5.15, "spin": "both", "filling": 0.0, "largest_shares": {"Ga149": 0.12, "Al211": 0.11, "Al189": 0.08, "O267": 0.05}}]}, "top": {"iao_charges": {"H286": 0.03, "H287": 0.04, "Al211": 1.17, "Al189": 1.23, "Ga149": 0.32}, "localised orbitals over the valence edge of Al₀.₂₅Ga₀.₇₅N": [{"eV": 2.06, "spin": "both", "filling": 1.0, "largest_shares": {"Ga149": 0.35, "H286": 0.1, "N131": 0.07, "N134": 0.07}}]}, "end": {"iao_charges": {"H286": -0.14, "H287": -0.23, "Al211": 1.21, "Al189": 1.16, "Ga149": 0.67}, "localised orbitals over the valence edge of Al₀.₂₅Ga₀.₇₅N": [{"eV": 0.07, "spin": "both", "filling": 1.0, "largest_shares": {"H286": 0.25, "H287": 0.12, "N133": 0.1, "N134": 0.07}}]}}, "ends_in_HSE06": {"start": [{"atom": "H286", "bonds_angstrom": {"H287": 0.75}}, {"atom": "H287", "bonds_angstrom": {"H286": 0.75}}, {"atom": "Al211", "bonds_angstrom": {"O165": 1.748, "O161": 1.787, "O267": 1.883, "O232": 1.937}, "bond_angles_degrees": [79.9, 90.2, 93.7, 105.6, 114.3, 151.9]}, {"atom": "Al189", "bonds_angstrom": {"O261": 1.753, "O234": 1.826, "O267": 1.826, "O233": 1.876, "O246": 1.943}}, {"atom": "Ga149", "bonds_angstrom": {"N131": 2.024, "N134": 2.061, "N133": 2.139}, "bond_angles_degrees": [98.6, 99.3, 102.5]}], "end": [{"atom": "H286", "bonds_angstrom": {"Ga149": 1.533}}, {"atom": "H287", "bonds_angstrom": {"Al211": 1.649, "Al189": 1.674}, "bond_angles_degrees": [103.1]}, {"atom": "Al211", "bonds_angstrom": {"H287": 1.649, "O165": 1.753, "O161": 1.796, "O232": 1.857, "O267": 1.982}}, {"atom": "Al189", "bonds_angstrom": {"H287": 1.674, "O261": 1.789, "O234": 1.847, "O233": 1.908, "O267": 1.913, "O246": 1.939}}, {"atom": "Ga149", "bonds_angstrom": {"H286": 1.533, "N134": 1.957, "N131": 1.965, "N133": 1.979}, "bond_angles_degrees": [101.9, 107.8, 108.8, 110.1, 113.1, 115.1]}]}, "near_atoms_in_HSE06_angstrom": {"start": {"H287": [-1.04, -0.19, 0.24], "H286": [-0.57, -0.51, -0.24], "O246": [0.04, 0.34, 1.98], "Al189": [1.82, 0.18, 1.21], "O161": [-0.78, 1.83, -1.12], "Al211": [0.76, 2.21, -0.3], "O160": [-0.13, -2.25, -1.15], "O261": [1.44, -1.53, 1.16], "Al279": [-1.78, -2.09, -0.23], "O177": [-2.33, 1.24, 1.04], "Al253": [-0.06, -1.43, 2.4], "O267": [1.99, 2.0, 1.11], "Al255": [-0.97, 1.77, 2.2], "Al199": [1.29, -2.67, -0.13], "O180": [-0.83, -2.62, 1.24], "O156": [-2.85, -0.76, -1.13], "O232": [-0.49, 3.06, 0.91], "Ga149": [2.04, 0.55, -2.45], "N131": [0.35, 0.03, -3.43], "Al200": [-2.1, 2.76, -0.17], "Al214": [-3.51, 0.54, -0.07], "O234": [3.57, -0.12, 0.79], "O233": [2.32, 0.19, 3.02], "O165": [1.66, 3.52, -1.03], "Al262": [2.13, 1.98, 3.15], "Al204": [0.55, 4.06, 1.98], "Al209": [3.96, -0.76, 2.49], "Al276": [4.77, 0.87, -0.06], "N133": [3.41, -0.8, -3.39], "N134": [2.6, 2.28, -3.42], "O154": [4.24, 2.41, -0.78], "Al275": [3.19, 3.81, 0.02], "O153": [5.12, -0.52, -1.11]}, "top, those over 0.1 Å from the start": {"H287": [0.0, 0.0, 0.0], "H286": [0.57, 0.05, -0.52], "O246": [-0.01, 0.28, 2.05], "O261": [1.45, -1.59, 1.24], "O267": [1.9, 1.91, 1.07], "O156": [-2.72, -0.74, -1.1]}, "end, those over 0.1 Å from the start": {"H287": [0.9, 0.56, -0.2], "H286": [2.46, 0.43, -1.34], "O246": [-0.03, 0.36, 2.06], "Al189": [1.72, 0.28, 1.23], "Al211": [0.64, 2.19, -0.17], "O160": [-0.12, -2.07, -1.09], "O261": [1.46, -1.49, 1.27], "O267": [2.03, 2.17, 1.24], "Al199": [1.29, -2.57, -0.07], "O156": [-2.75, -0.73, -1.09], "Ga149": [2.23, 0.49, -2.86], "O234": [3.49, -0.01, 0.81], "O165": [1.64, 3.34, -1.04], "Al209": [3.86, -0.73, 2.47], "N133": [3.5, -0.88, -3.52], "Al275": [3.12, 3.72, 0.08]}}, "run_times": ["r²SCAN relaxation in our DFT code (285 atoms): 55 s on 16 vCPUs (AMD EPYC).", "r²SCAN single point with a search for lower states in our DFT code, 4 runs (284 to 286 atoms): 111 to 405 s each on 16 vCPUs (AMD EPYC, Intel Xeon).", "sketches of the reaction's routes from a model of springs: 4 s on 2 vCPUs (AMD EPYC).", "searches for saddles and their ends with a learned potential, and not DFT (286 atoms): 35 s on one shared H100.", "r²SCAN single point in our DFT code, 3 runs (286 atoms): 49 to 84 s each on 16 vCPUs (AMD EPYC, Intel Xeon).", "r²SCAN relaxation of a reaction's end in our DFT code, 6 runs (284 to 286 atoms): 73 to 254 s each on 16 vCPUs (AMD EPYC, Intel Xeon).", "search of the reaction's routes with the learned potential PET-MAD (286 atoms): 1,199 s on 16 vCPUs (AMD EPYC).", "r²SCAN elastic band in our DFT code (286 atoms): 1,495 s on 16 vCPUs (Intel Xeon).", "HSE06 relaxation in our DFT code (285 atoms): 322 s on 16 vCPUs (AMD EPYC).", "HSE06 single point with a search for lower states in our DFT code (285 atoms): 36 s on one H200.", "HSE06 relaxation of a reaction's end in our DFT code, 3 runs (284 to 286 atoms): 603 to 1,321 s each on 16 vCPUs (AMD EPYC, AMD EPYC 9755, Intel Xeon).", "HSE06 elastic band in our DFT code (286 atoms): 3,845 s on 32 vCPUs (AMD EPYC 9755).", "HSE06 single point with a search for lower states in our DFT code, 4 runs (284 to 286 atoms): 607 to 1,369 s each on 32 vCPUs (AMD EPYC, Intel Xeon).", "HISS single point with a search for lower states in our DFT code, 4 runs (284 to 286 atoms): 664 to 949 s each on 32 vCPUs (AMD EPYC, Intel Xeon).", "HISS single point with a search for lower states in our DFT code (285 atoms): 59 s on one H200.", "RPBE single point with a search for lower states in our DFT code, 4 runs (284 to 286 atoms): 115 to 177 s each on 16 vCPUs (AMD EPYC, AMD EPYC 9755, Intel Xeon).", "r²SCAN+rVV10 single point with a search for lower states in our DFT code, 4 runs (284 to 286 atoms): 142 to 1,564 s each on 16 vCPUs (AMD EPYC, Intel Xeon).", "r²SCAN displacements of hydrogen in our DFT code, 2 runs (286 atoms): 449 to 500 s each on 16 vCPUs (AMD EPYC, Intel Xeon)."]}